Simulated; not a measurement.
{"series": "Selective deposition: SiH₃Me [methylsilane], with no inhibitor, on two surfaces. The first is each member in turn, and the second is amorphous SiO₂ with 4.1 OH per nm²", "what_changes": "the first surface", "about": "These values are gathered from the members' own records, and the series may have further members that aren't given here. A pair of members is compared in the methods that have both. The methods disagree on it if two put it in opposite orders, each by more than any stated margin, and it's otherwise too close to tell if one is within that margin. Signs are counted likewise. A percentage is null where the mean size is within the margin. Agreement between methods doesn't show that they're right.", "quantities": [{"quantity": "log₁₀ of the precursor's uptake on the first surface over that on the second, at 250 °C", "methods_and_checks": ["Plane-wave PAW DFT, on periodic slabs. Learned potentials quenched any glass and proposed the poses and paths, and r²SCAN+rVV10 refined the lowest, so it gives the structures, bond lengths and charges. The other functionals' energies are single points on those structures, with hybrids only where the slab has a gap. A lower pose or path may exist, and only a few sorts of first reaction were searched. Rates are by transition-state theory, with the precursor at 10 Pa, and some vibrations only estimated. They can't exceed the collisions, so methods that reach that limit agree whatever their barriers. The precursor's uptake is how often an empty site gains it for at least a second. Where the bound molecule stays that long, every collision is assumed to count, less any that a calculated saddle before that state turns back. Otherwise it's the collisions times the chance of its likeliest reaction that leaves its central atom there. It has a range where a product can fall back or carry that atom off, or where the whole molecule, if it ignored its neighbours, would fill most sites but leaves within a second, as the further step that uses that state up takes a second or no time. Where r²SCAN+rVV10 has a by-product leave within that second, its calculated exit is the further step, and gives no range. A method that gives a member such a range has no value for it, so the tallies leave it out, and can overstate the agreement. An H that splits off on a metal is assumed not to return. rev-vdW-DF2 and optB88-vdW are close kin, so their agreement shows little. A star marks what is bound to the surface, and ·H a molecule or ligand that has taken up a hydrogen. This method's transition states missed our check against measurements: r²SCAN+rVV10 put 18 of 19, mostly of small molecules on silicon and metals, lower against the gas than experiments do, and was off by 0.38 eV on average (76% of their mean size, or 3.7 decades in a rate at 250 °C), and rev-vdW-DF2 by 0.30 eV (59%). A second check judged r²SCAN+rVV10's mean errors by pass marks that we fixed beforehand. Its measurements are mostly of small molecules, and its desorptions mostly of weakly bound ones, near 200 K. The 55 free-energy barriers to desorption from metals were 22% off, mostly too high, which passes, but is no better than guessing one value for all (rev-vdW-DF2 was 30% off, mostly too low, and misses). Without Au and Ag r²SCAN+rVV10's error is 32%, which would miss. The 31 on bare oxides and graphite were 18% off, which passes (rev-vdW-DF2 was 29% off, and misses). The 20 prefactors of desorption were 1.5 decades off, mostly too high, which only just passes, but is no better than guessing one value for all. The 16 free-energy barriers to a first reaction on metals were 26% off, mostly too low, which misses (rev-vdW-DF2 was 26% off, mostly too low, and misses). The 14 free-energy barriers to a layer's decomposition on metals were 51% off, mostly too high, which misses, and is no better than guessing one value for all (rev-vdW-DF2 was 50% off, and misses). The worst was four times too high, in a perfect layer that left its fragments no free site, and 3 more layers gave no value. The 10 chances that a precursor reacts at a collision were 4.2 decades off, too high in 8, which misses, and is no better than guessing one value for all (rev-vdW-DF2 was 4.0 decades off, too high in 8, and misses). About half of those references are our estimates from the dose that saturates a face, whereas the calculation is for its best site. The 12 chances that H₂ or CH₄ reacts at a collision with a metal were 1.6 decades off, too high in 12, which passes (rev-vdW-DF2 was 1.0 decades off, too high in 10, and passes). The 43 full layers' densities were 27% off, which misses. On metals the outcome was right for 42 of 43 molecules that react on heating, and 18 of 27 that leave whole, which misses. Another 5 of its slowest cases hadn't ended. No rate was checked for a precursor of Mo, Ru or Hf, on a native oxide, or for any precursor on a layer. Such calculations failed our test of whether they predict a measured selectivity. A kinetic rule, which we fixed beforehand, turned their energies into a call of growth on one surface, on the other, or with no selectivity. It was right for 22 of 50 published cases (44%), where always saying “no selectivity” is right for 25. Of the 25 selective cases it got 6 and had 3 backwards, and it called 9 of the other 25 selective. Where all the functionals agreed it was right for 19 of 38. On 24 further cases it got 11, as does that same guess. This tests the slabs, the energies and that rule together, and says nothing of any one energy's accuracy. The simpler comparisons of rates that are given here weren't tested themselves, and neither they nor the methods' agreement should be read as a forecast of whether or where a film grows. Each surface is one small, ideal patch, which is taken to stay as it is. A rate is that of the most reactive site that was found, however scarce, so a face with few such sites can seem as reactive as one with many. Steps, grain boundaries, dirt, later reactions, the precursor's decomposition in the gas and the growth of nuclei are left out, so a ratio of first steps' rates isn't a film's selectivity."], "members": [{"member": "Ge(100)-(2×1), with one H on each dimer atom", "note": "By r²SCAN+rVV10, on H-terminated Ge the precursor is taken up by reacting (Ge–H* + SiH₃Me → Ge–SiH₂Me* + H₂), at under 10^-10 s⁻¹. On H-terminated Ge every H is taken to stay, but some may leave as H₂ at this temperature, and the uptake at the freed atoms, which is left out, could be far faster and so overturn any lead of the other face's. On SiO₂ the precursor is taken up by reacting (O–H* + SiH₃Me → O–SiH₂Me* + H₂), at about 10^-9 s⁻¹. Its calculated uptake is at least tenfold faster on SiO₂ by all 5 methods. It's under 10^-4 s⁻¹ on both by all 5 methods. Our H-terminated Ge(100) is taken to keep all its H, but a dimer's loss of H₂ costs only 1.3 eV on average in r²SCAN+rVV10. So a hot face has some bare dimers, whose reactions are left out, and can outweigh those that are given.", "r²SCAN+rVV10": -4.7, "rev-vdW-DF2": -2.5, "optB88-vdW": -3.0, "HSE06-D3(BJ)": -3.2, "ωB97M-V": -5.6}, {"member": "Si(100)-(2×1), with one Cl on each dimer atom", "note": "By r²SCAN+rVV10, on Cl-terminated Si the precursor is taken up by reacting (SiH₃Me → SiH₂Me* + H*, opening one of the face's Si–Si bonds), at under 10^-10 s⁻¹. On Cl-terminated Si part of that reaction's way has no calculated top, so the rate may be too high. On SiO₂ the precursor is taken up by reacting (O–H* + SiH₃Me → O–SiH₂Me* + H₂), at about 10^-9 s⁻¹. Its calculated uptake is at least tenfold faster on SiO₂ by all 5 methods. It's under 10^-4 s⁻¹ on both by all 5 methods. Its reaction on Cl-terminated Si has these doubts. A stretch of its way has no located saddle, and a higher one may lie there. "}, {"member": "Si(100)-(2×1), with one H on each dimer atom", "note": "By r²SCAN+rVV10, on H-terminated Si the precursor is taken up by reacting (SiH₃Me → SiH₂Me* + H*, opening one of the face's Si–Si bonds), at under 10^-10 s⁻¹. On SiO₂ the precursor is taken up by reacting (O–H* + SiH₃Me → O–SiH₂Me* + H₂), at about 10^-9 s⁻¹. Its calculated uptake is at least tenfold faster on SiO₂ by all 5 methods. It's under 10^-4 s⁻¹ on both by all 5 methods. Our H-terminated Si(100) is taken to keep all its H, but a dimer's loss of H₂ costs only 2.2 eV on average in r²SCAN+rVV10. So a hot face has some bare dimers, whose reactions are left out, and can outweigh those that are given.", "r²SCAN+rVV10": -9.0, "rev-vdW-DF2": -7.7, "optB88-vdW": -8.2, "HSE06-D3(BJ)": -7.1, "ωB97M-V": -6.7}, {"member": "Si(110), with one H on each top Si atom", "note": "By r²SCAN+rVV10, on H-terminated Si(110) the precursor is taken up by reacting (Si–H* + SiH₃Me → Si–SiH₂Me* + H₂), at under 10^-10 s⁻¹. On H-terminated Si(110) that reaction may have an easier way than the one that is given, so the rate may be too low. On SiO₂ the precursor is taken up by reacting (O–H* + SiH₃Me → O–SiH₂Me* + H₂), at about 10^-9 s⁻¹. Its calculated uptake is at least tenfold faster on SiO₂ by all 5 methods. It's under 10^-4 s⁻¹ on both by all 5 methods. Its reaction on H-terminated Si(110) has these doubts. Another proposed path, which might be lower, came to nothing in DFT.", "r²SCAN+rVV10": -11.4, "rev-vdW-DF2": -10.7, "optB88-vdW": -12.1, "HSE06-D3(BJ)": -10.3, "ωB97M-V": -12.2}, {"member": "Si₀.₅Ge₀.₅(100)-(2×1), with one Cl on each dimer atom", "note": "By r²SCAN+rVV10, on Cl-terminated SiGe the precursor is taken up by reacting (SiH₃Me → SiH₂Me* + H*), at under 10^-10 s⁻¹, or at about 10^-10 s⁻¹ if the product of another path (Cl* + SiH₃Me → H* + SiH₂MeCl), which can fall back or desorb, is used up at once. On SiO₂ the precursor is taken up by reacting (O–H* + SiH₃Me → O–SiH₂Me* + H₂), at about 10^-9 s⁻¹. Its calculated uptake is left undecided between the two by all 5 methods. It's under 10^-4 s⁻¹ on both by all 5 methods."}, {"member": "Si₀.₅Ge₀.₅(100)-(2×1), with one H on each dimer atom", "note": "By r²SCAN+rVV10, on H-terminated SiGe the precursor is taken up by reacting (SiH₃Me → SiH₂Me* + H*, opening one of the face's Si–Ge bonds), at under 10^-10 s⁻¹. On H-terminated SiGe every H is taken to stay, but some may leave as H₂ at this temperature, and the uptake at the freed atoms, which is left out, could be far faster and so overturn any lead of the other face's. On SiO₂ the precursor is taken up by reacting (O–H* + SiH₃Me → O–SiH₂Me* + H₂), at about 10^-9 s⁻¹. Its calculated uptake is at least tenfold faster on SiO₂ by all 5 methods. It's under 10^-4 s⁻¹ on both by all 5 methods. Our H-terminated SiGe(100) is taken to keep all its H, but a dimer's loss of H₂ costs only 1.7 eV on average in r²SCAN+rVV10. So a hot face has some bare dimers, whose reactions are left out, and can outweigh those that are given.", "r²SCAN+rVV10": -6.2, "rev-vdW-DF2": -4.3, "optB88-vdW": -4.7, "HSE06-D3(BJ)": -5.0, "ωB97M-V": -4.2}, {"member": "bare Ge(100), with buckled dimers (p(2×2))", "note": "By r²SCAN+rVV10, on bare Ge the precursor is taken up by reacting (SiH₃Me → SiH₂Me* + H*), at about 10^0 s⁻¹. On SiO₂ the precursor is taken up by reacting (O–H* + SiH₃Me → O–SiH₂Me* + H₂), at about 10^-9 s⁻¹. Its calculated uptake is at least tenfold faster on bare Ge by all 4 methods. Its binding on bare Ge has these doubts. Scissions were searched for within a row of dimers. One across the trough between two rows is given only if a pose fell that way, and its top might be lower, as one molecule's was by 0.25 eV.", "r²SCAN+rVV10": 8.9, "rev-vdW-DF2": 6.9, "optB88-vdW": 5.8, "HSE06-D3(BJ)": 9.3}, {"member": "bare Si(100), with buckled dimers (p(2×2))", "note": "By r²SCAN+rVV10, on bare Si the precursor is taken up by reacting (SiH₃Me → SiH₂Me* + H*), at about 10^3 s⁻¹. On SiO₂ the precursor is taken up by reacting (O–H* + SiH₃Me → O–SiH₂Me* + H₂), at about 10^-9 s⁻¹. Its calculated uptake is at least tenfold faster on bare Si by all 4 methods. Its binding on bare Si has these doubts. Scissions were searched for within a row of dimers. One across the trough between two rows is given only if a pose fell that way, and its top might be lower, as one molecule's was by 0.25 eV.", "r²SCAN+rVV10": 12.3, "rev-vdW-DF2": 11.2, "optB88-vdW": 10.2, "HSE06-D3(BJ)": 13.3}, {"member": "bare Si₀.₅Ge₀.₅(100), with buckled dimers (p(2×2))", "note": "By r²SCAN+rVV10, on bare SiGe the precursor is taken up by reacting (SiH₃Me → SiH₂Me* + H*), at about 10^3 s⁻¹. On SiO₂ the precursor is taken up by reacting (O–H* + SiH₃Me → O–SiH₂Me* + H₂), at about 10^-9 s⁻¹. Its calculated uptake is at least tenfold faster on bare SiGe by all 4 methods. Its binding on bare SiGe has these doubts. Scissions were searched for within a row of dimers. One across the trough between two rows is given only if a pose fell that way, and its top might be lower, as one molecule's was by 0.25 eV.", "r²SCAN+rVV10": 11.4, "rev-vdW-DF2": 10.2, "optB88-vdW": 9.3, "HSE06-D3(BJ)": 12.4}], "agreement": {"margin": 1.0, "all methods": {"on_each_member's_sign": {"agree": 7, "disagree": 0}, "on_each_pair's_order": {"agree": 19, "disagree": 1, "too_close_to_tell": 1}}, "rev-vdW-DF2 against r²SCAN+rVV10": {"on_each_member's_sign": {"agree": 7, "disagree": 0}, "on_each_pair's_order": {"agree": 20, "disagree": 0, "too_close_to_tell": 1}, "mean_difference": 0.257, "mean_absolute_difference_as_percent_of_the_mean_size": 16.3, "mean_absolute_difference_in_changes_between_members_as_percent_of_their_mean_size": 16.7}, "optB88-vdW against r²SCAN+rVV10": {"on_each_member's_sign": {"agree": 7, "disagree": 0}, "on_each_pair's_order": {"agree": 20, "disagree": 0, "too_close_to_tell": 1}, "mean_difference": -0.571, "mean_absolute_difference_as_percent_of_the_mean_size": 18.8, "mean_absolute_difference_in_changes_between_members_as_percent_of_their_mean_size": 19.3}, "HSE06-D3(BJ) against r²SCAN+rVV10": {"on_each_member's_sign": {"agree": 7, "disagree": 0}, "on_each_pair's_order": {"agree": 20, "disagree": 0, "too_close_to_tell": 1}, "mean_difference": 1.16, "mean_absolute_difference_as_percent_of_the_mean_size": 12.7, "mean_absolute_difference_in_changes_between_members_as_percent_of_their_mean_size": 4.5}, "ωB97M-V against r²SCAN+rVV10": {"on_each_member's_sign": {"agree": 4, "disagree": 0}, "on_each_pair's_order": {"agree": 5, "disagree": 1}, "mean_difference": 0.65, "mean_absolute_difference_as_percent_of_the_mean_size": 19.2, "mean_absolute_difference_in_changes_between_members_as_percent_of_their_mean_size": 54.1}}}, {"quantity": "the precursor's binding energy on the first clean surface less that on the second, in eV, which is negative where the first binds it more strongly", "methods_and_checks": ["Plane-wave PAW DFT, on periodic slabs. Learned potentials quenched any glass and proposed the poses and paths, and r²SCAN+rVV10 refined the lowest, so it gives the structures, bond lengths and charges. The other functionals' energies are single points on those structures, with hybrids only where the slab has a gap. A lower pose or path may exist, and only a few sorts of first reaction were searched. This method's transition states missed our check against measurements: r²SCAN+rVV10 put 18 of 19, mostly of small molecules on silicon and metals, lower against the gas than experiments do, and was off by 0.38 eV on average (76% of their mean size, or 3.7 decades in a rate at 250 °C), and rev-vdW-DF2 by 0.30 eV (59%). A second check judged r²SCAN+rVV10's mean errors by pass marks that we fixed beforehand. Its measurements are mostly of small molecules, and its desorptions mostly of weakly bound ones, near 200 K. The 55 free-energy barriers to desorption from metals were 22% off, mostly too high, which passes, but is no better than guessing one value for all (rev-vdW-DF2 was 30% off, mostly too low, and misses). Without Au and Ag r²SCAN+rVV10's error is 32%, which would miss. The 31 on bare oxides and graphite were 18% off, which passes (rev-vdW-DF2 was 29% off, and misses). The 20 prefactors of desorption were 1.5 decades off, mostly too high, which only just passes, but is no better than guessing one value for all. The 16 free-energy barriers to a first reaction on metals were 26% off, mostly too low, which misses (rev-vdW-DF2 was 26% off, mostly too low, and misses). The 14 free-energy barriers to a layer's decomposition on metals were 51% off, mostly too high, which misses, and is no better than guessing one value for all (rev-vdW-DF2 was 50% off, and misses). The worst was four times too high, in a perfect layer that left its fragments no free site, and 3 more layers gave no value. The 10 chances that a precursor reacts at a collision were 4.2 decades off, too high in 8, which misses, and is no better than guessing one value for all (rev-vdW-DF2 was 4.0 decades off, too high in 8, and misses). About half of those references are our estimates from the dose that saturates a face, whereas the calculation is for its best site. The 12 chances that H₂ or CH₄ reacts at a collision with a metal were 1.6 decades off, too high in 12, which passes (rev-vdW-DF2 was 1.0 decades off, too high in 10, and passes). The 43 full layers' densities were 27% off, which misses. On metals the outcome was right for 42 of 43 molecules that react on heating, and 18 of 27 that leave whole, which misses. Another 5 of its slowest cases hadn't ended. No rate was checked for a precursor of Mo, Ru or Hf, on a native oxide, or for any precursor on a layer. These are calculated steps on ideal slabs, and no forecast of whether or where a film grows, even where the methods agree. A rule that we built on such steps called 22 of 50 published cases of selective deposition rightly (44%), where always saying “no selectivity” gets 25."], "members": [{"member": "Ge(100)-(2×1), with one H on each dimer atom", "note": "Our H-terminated Ge(100) is taken to keep all its H, but a dimer's loss of H₂ costs only 1.3 eV on average in r²SCAN+rVV10. So a hot face has some bare dimers, whose reactions are left out, and can outweigh those that are given.", "r²SCAN+rVV10": 0.23, "rev-vdW-DF2": 0.24, "optB88-vdW": 0.33, "HSE06-D3(BJ)": 0.22, "ωB97M-V": 0.19}, {"member": "Si(100)-(2×1), with one Cl on each dimer atom", "r²SCAN+rVV10": 0.29, "rev-vdW-DF2": 0.3, "optB88-vdW": 0.39, "HSE06-D3(BJ)": 0.37, "ωB97M-V": 0.31}, {"member": "Si(100)-(2×1), with one H on each dimer atom", "note": "Our H-terminated Si(100) is taken to keep all its H, but a dimer's loss of H₂ costs only 2.2 eV on average in r²SCAN+rVV10. So a hot face has some bare dimers, whose reactions are left out, and can outweigh those that are given.", "r²SCAN+rVV10": 0.24, "rev-vdW-DF2": 0.23, "optB88-vdW": 0.32, "HSE06-D3(BJ)": 0.24, "ωB97M-V": 0.2}, {"member": "Si(110), with one H on each top Si atom", "r²SCAN+rVV10": 0.28, "rev-vdW-DF2": 0.27, "optB88-vdW": 0.36, "HSE06-D3(BJ)": 0.32, "ωB97M-V": 0.27}, {"member": "Si₀.₅Ge₀.₅(100)-(2×1), with one Cl on each dimer atom", "r²SCAN+rVV10": 0.28, "rev-vdW-DF2": 0.3, "optB88-vdW": 0.39, "HSE06-D3(BJ)": 0.36, "ωB97M-V": 0.31}, {"member": "Si₀.₅Ge₀.₅(100)-(2×1), with one H on each dimer atom", "note": "Our H-terminated SiGe(100) is taken to keep all its H, but a dimer's loss of H₂ costs only 1.7 eV on average in r²SCAN+rVV10. So a hot face has some bare dimers, whose reactions are left out, and can outweigh those that are given.", "r²SCAN+rVV10": 0.23, "rev-vdW-DF2": 0.22, "optB88-vdW": 0.31, "HSE06-D3(BJ)": 0.22, "ωB97M-V": 0.19}, {"member": "bare Ge(100), with buckled dimers (p(2×2))", "note": "Its binding on bare Ge has these doubts. Scissions were searched for within a row of dimers. One across the trough between two rows is given only if a pose fell that way, and its top might be lower, as one molecule's was by 0.25 eV.", "r²SCAN+rVV10": -0.05, "rev-vdW-DF2": 0.07, "optB88-vdW": 0.17, "HSE06-D3(BJ)": -0.04}, {"member": "bare Si(100), with buckled dimers (p(2×2))", "note": "Its binding on bare Si has these doubts. Scissions were searched for within a row of dimers. One across the trough between two rows is given only if a pose fell that way, and its top might be lower, as one molecule's was by 0.25 eV.", "r²SCAN+rVV10": -0.12, "rev-vdW-DF2": -0.07, "optB88-vdW": 0.04, "HSE06-D3(BJ)": -0.14}, {"member": "bare Si₀.₅Ge₀.₅(100), with buckled dimers (p(2×2))", "note": "Its binding on bare SiGe has these doubts. Scissions were searched for within a row of dimers. One across the trough between two rows is given only if a pose fell that way, and its top might be lower, as one molecule's was by 0.25 eV.", "r²SCAN+rVV10": -0.13, "rev-vdW-DF2": -0.02, "optB88-vdW": 0.09, "HSE06-D3(BJ)": -0.14}], "agreement": {"margin": 0.05, "all methods": {"on_each_member's_sign": {"agree": 6, "disagree": 1, "too_close_to_tell": 2}, "on_each_pair's_order": {"agree": 22, "disagree": 0, "too_close_to_tell": 14}}, "rev-vdW-DF2 against r²SCAN+rVV10": {"on_each_member's_sign": {"agree": 7, "disagree": 0, "too_close_to_tell": 2}, "on_each_pair's_order": {"agree": 22, "disagree": 0, "too_close_to_tell": 14}, "mean_difference": 0.0322, "mean_absolute_difference_as_percent_of_the_mean_size": 18.9, "mean_absolute_difference_in_changes_between_members_as_percent_of_their_mean_size": 28.5}, "optB88-vdW against r²SCAN+rVV10": {"on_each_member's_sign": {"agree": 6, "disagree": 1, "too_close_to_tell": 2}, "on_each_pair's_order": {"agree": 22, "disagree": 0, "too_close_to_tell": 14}, "mean_difference": 0.128, "mean_absolute_difference_as_percent_of_the_mean_size": 62.2, "mean_absolute_difference_in_changes_between_members_as_percent_of_their_mean_size": 32.4}, "HSE06-D3(BJ) against r²SCAN+rVV10": {"on_each_member's_sign": {"agree": 8, "disagree": 0, "too_close_to_tell": 1}, "on_each_pair's_order": {"agree": 22, "disagree": 0, "too_close_to_tell": 14}, "mean_difference": 0.0178, "mean_absolute_difference_as_percent_of_the_mean_size": 14.1, "mean_absolute_difference_in_changes_between_members_as_percent_of_their_mean_size": 22.3}, "ωB97M-V against r²SCAN+rVV10": {"on_each_member's_sign": {"agree": 6, "disagree": 0}, "on_each_pair's_order": {"agree": 2, "disagree": 0, "too_close_to_tell": 13}, "mean_difference": -0.0133, "mean_absolute_difference_as_percent_of_the_mean_size": 11.6, "mean_absolute_difference_in_changes_between_members_as_percent_of_their_mean_size": null}}}]}